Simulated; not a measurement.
{"formula": "NaSr2OsO6", "space_group": "P2_1/c", "property": "electric field gradients and quadrupole couplings", "method": {"name": "r²SCAN", "program": "dft", "known_error": "These runs use the DFT code's usual PAW data, as the ground state did."}, "notes": ["The gradients are for atoms at rest. Vzz is the tensor's principal value of largest size. A coupling is the size of eQVzz/h, for the isotope's tabulated quadrupole moment Q (Stone, IAEA, INDC(NDS)-0833, 2021). A site's number counts its element's sites in the structure's order.", "Spin–orbit coupling is left out, which can move the gradients at and beside Os. In our tests it moved some heavy elements' by next to nothing, and Bi's in Bi₂Se₃ by over half.", "We haven't compared a gradient at Os with measurement, so the known error doesn't cover it.", "The gradients are those of the magnetic state, whose order, uneven filling of the orbitals or slight distortion can give a site a gradient or an asymmetry that the structure's symmetry forbids. Where it makes a site's atoms differ, the largest is given. An NQR line leaves out the hyperfine field of that order, which would split it.", "The gradient at Os depends on how its open d shell is filled, which spin–orbit coupling, left out here, can change. In our tests on four salts of Fe with nearly degenerate d orbitals, the splittings were mostly 1.6 to 3 times too large.", "The remaining notes are on the crystal's structure and ground state.", "Without a U, r²SCAN can turn an insulating oxide or halide with moments into a metal.", "The magnetic orders were compared without spin–orbit coupling, which is strong on Os, and can change which is lowest.", "r²SCAN can give a metal moments that are too large, or that the real one lacks, and can choose the wrong order."], "caution": "Some of these results are doubtful; see the notes after them.", "values": {"sites": {"Na": {"Vzz_1e21_V_per_m2": 0.58, "asymmetry": 0.45, "isotope": "23Na", "quadrupole_coupling_size_MHz": 1.47, "highest_NQR_line_MHz": 0.759}, "Sr": {"Vzz_1e21_V_per_m2": -3.8, "asymmetry": 0.43, "isotope": "87Sr", "quadrupole_coupling_size_MHz": 28.0, "highest_NQR_line_MHz": 4.59}, "Os": {"Vzz_1e21_V_per_m2": 19.7, "asymmetry": 0.28, "Vzz_axis": "at 20° to its shortest bond (to O)", "isotope": "189Os", "quadrupole_coupling_size_MHz": 409, "highest_NQR_line_MHz": 207}, "O1": {"Vzz_1e21_V_per_m2": -3.78, "asymmetry": 0.9, "isotope": "17O", "quadrupole_coupling_size_MHz": 2.34, "highest_NQR_line_MHz": 0.628}, "O2": {"Vzz_1e21_V_per_m2": 3.57, "asymmetry": 0.82, "isotope": "17O", "quadrupole_coupling_size_MHz": 2.21, "highest_NQR_line_MHz": 0.602}, "O3": {"Vzz_1e21_V_per_m2": 1.94, "asymmetry": 0.48, "isotope": "17O", "quadrupole_coupling_size_MHz": 1.2, "highest_NQR_line_MHz": 0.346}}}, "structure": {"cell": {"a": 5.665, "b": 5.828, "c": 9.935, "beta": 125.24}, "sites": [["Na", "2a", 0, 0, 0], ["Sr", "4e", 0.2567, 0.0521, 0.7462], ["Os", "2d", 0.5, 0, 0.5], ["O", "4e", 0.1967, 0.0221, 0.273], ["O", "4e", 0.2635, 0.6801, 0.0371], ["O", "4e", 0.3697, 0.2347, 0.042]], "relaxed_in": "r²SCAN", "starting_structure": "a calculated one from the Open Quantum Materials Database"}, "ground_state": {"method": "r²SCAN", "program": "dft", "energy_above_hull_meV_per_atom": 0, "magnetic_order": "ferromagnetic"}, "notes_on_the_results": {"notes": ["By Löwdin's projections in the DFT code, Os's d orbitals hold 5.47 electrons, and dxy + dx²−y² − (dxz + dyz)/2 − dz² is +0.30, with z along the axis of Vzz. These counts move charge from anions to cations, so they compare only between sites with like neighbours, and to about 0.03 electron. A positive imbalance makes Vzz more positive, but uneven p orbitals, which aren't counted, often outweigh it.", "At Na, Sr, O1, O2 and O3, a coarser mesh of k-points may change the gradient by up to a quarter, or by 0.04 × 10²¹ V/m² where it is small.", "Where the asymmetry is near 1, Vzz's sign and axis say little.", "The remaining notes are on the crystal's structure and ground state.", "Learned potentials relaxed some other structures of this formula and put them higher, and DFT didn't calculate them, so one may still be lower."]}, "run_times": {"this_property": ["r²SCAN single point with electric field gradients (20 atoms, 672 k-points, spin-polarised): 3.8 min on 16 vCPUs (Intel Xeon).", "r²SCAN single point with electric field gradients on a coarser k-mesh as a check (20 atoms, 350 k-points, spin-polarised): 74 s on 16 vCPUs (Intel Xeon).", "r²SCAN single point (20 atoms, 336 k-points, spin-polarised): 91 s on 16 vCPUs (AMD EPYC).", "Together these used 1.7 vCPU-hours."]}}